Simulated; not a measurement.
{"formula": "LaNbO4", "space_group": "C2/c", "property": "effective masses", "method": {"name": "r²SCAN without spin–orbit coupling or phonons, as the bare bands' conductivity masses, averaged over each edge's carriers at 300 K", "program": "The DFT code and BoltzTraP2 26.3.1", "known_error": "In our tests against HSE06 with spin–orbit coupling, r²SCAN's mean masses were 8% off for the electrons of 12 semiconductors and 13% off for the holes of nine, which were mostly too light."}, "notes": ["A carrier's mass is the harmonic mean over directions.", "The distance to the next band is the least at one k-point, among the states within 0.1 eV of the edge.", "Coordinates of k are in the reciprocal axes of the conventional cell.", "The remaining notes are on the crystal's structure and ground state.", "In a wide-gap oxide of Ti, V, Nb, Ta, Mo or W, the gap in r²SCAN is typically 0 to 15% below the measured edge of absorption, by our tests."], "values": {"electron_mass_mₑ": 1.8, "electron_masses_by_direction_mₑ": {"along c": 1.2, "normal to the bc plane": 2.2, "along b": 2.7}, "electron_density_of_states_mass_mₑ": 3.2, "effective_density_of_conduction_states_at_300_K_per_cm3": 1.4e+20, "conduction_bottom_at": "zone-boundary point k = (0, 1, 0)", "distance_to_the_next_conduction_band_eV": 0.0, "hole_mass_mₑ": 2.2, "hole_masses_by_direction_mₑ": {"at 3° from the normal to the ab plane": 1.4, "at 3° from a": 2.5, "along b": 3.6}, "hole_density_of_states_mass_mₑ": 4.7, "effective_density_of_valence_states_at_300_K_per_cm3": 2.6e+20, "valence_top_at": "Γ", "distance_to_the_next_valence_band_eV": 0.07}, "structure": {"cell": {"a": 7.4, "b": 11.562, "c": 5.24, "beta": 131.51}, "sites": [["La", "4e", 0, 0.1287, 0.25], ["Nb", "4e", 0, 0.6069, 0.25], ["O", "8f", 0.1496, 0.2949, 0.6601], ["O", "8f", 0.2385, 0.4665, 0.1791]], "relaxed_in": "r²SCAN", "starting_structure": "a measured one from the Crystallography Open Database"}, "ground_state": {"method": "r²SCAN", "program": "dft", "energy_above_hull_meV_per_atom": 0, "magnetic_order": "none"}, "run_times": {"this_property": ["r²SCAN single point with band energies, 5 runs (12 atoms, 60 k-points): from 6 s (bands at 103 k-points) to 19 s (bands at 320 k-points) on 16 vCPUs, summing to 64 s.", "r²SCAN single point with band energies (12 atoms, 60 k-points, bands at 1 k-point): 8 s on 4 vCPUs (Intel Xeon).", "BoltzTraP2, band interpolation and Boltzmann transport (12 atoms, 7 bands, 622 irreducible k-points): 13 s on 4 vCPUs (AMD EPYC).", "Together these used 18 vCPU-minutes."]}}